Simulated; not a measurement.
{"material": "Nb₃Sn on Cd₂SeTe(001)", "family": "metallic compounds on III–V and II–VI semiconductors", "design": {"semiconductor": "Cd2SeTe", "face": "(001)", "contact": "Nb3Sn"}, "name": "Nb₃Sn on Cd₂SeTe(001)", "semiconductor": "Cd2SeTe", "semiconductor_face": "(001)", "contact": "Nb3Sn", "contact_structure": "relaxed from COD 1523423", "contact_space_group": "Pm-3n", "spin": "none, so any magnetic order is left out", "terminating_element": null, "segregated_element": null, "method": "Periodic cells of alternating semiconductor and contact, each with two interfaces and its own orientation of the contact, which takes the strain. The learned potential PET-MAD chose each cell's endings and arrangement. Our DFT code then relaxed all but the semiconductor's middle in r²SCAN (with that build's own PAW datasets, at 480 eV). That build's own runs of the bulk crystals set its energies and levels against tables of the crystals' lattices, energies of formation and HSE06 band edges. Those tables and the comparison with measurements were made beforehand, with older builds of our DFT code. A barrier joins r²SCAN's Fermi level to the bulk's HSE06 band edges through the electrostatic potential in that middle, with spin–orbit coupling in the valence edge. It and the interface energy are means of the cell's two interfaces. The interface energy is against the bulk semiconductor and the strained contact, whose strain energy is the learned potential's, at the chemical potentials given, which are in the middle of any range that is left free, and against the pure element for any added atoms. That with no reservoir has each cell at the potentials that favour it least, of those that the two crystals allow with the difference between the two mixed elements held as given. A relaxation has settled once its forces are under 0.12 eV/Å and the next step promises under 0.03 eV, or once they are under 0.35 eV/Å and two steps have gained under 0.03 eV.", "check_against_measurements": {"summary": "This method failed its comparison with measurements on such contacts. Against 47 published barriers of cleanly laid contacts on III–V crystals, nearly all pure metals and two on an antimony-covered face, it was 0.30 eV off (root mean square), and 0.19 eV too low on average. The difference between two contacts on one crystal was 0.22 eV off, which is worse than the 0.17 eV of predicting none, though the difference between two semiconductors under one metal did beat that. These compounds, the ordered alloys and interface energies are unchecked. So these values are this method's, and aren't known to be a real contact's.", "properties": {}}, "notes": ["with one cell, the barrier is that of the arrangement found, and another search could give a different one", "every interface is clean and at 0 K; the search lets the outer 3 to 4 Å of each crystal mix, which for a reactive metal can take up most or all of the contact, as that may be only 11 Å thick", "the search is short and can miss the lowest arrangement, and the barriers have no image lowering or band bending", "the k-mesh is shifted to leave out the zone's centre, so states at a band's very edge aren't sampled; a negative barrier means that the Fermi level lies in the band, and its size is rough", "VASP supplied the band edges' small steps from the k-mesh to the true extrema, and the spin–orbit shift", "the two mixed elements' chemical potentials differ as the energies of formation of CdSe and CdTe do, or as nearly as the contact allows", "Cd₂SeTe is an ordered crystal, which stands for the alloy with equal parts", "a parent compound's calculated gap is 0.2 to 0.4 eV too narrow, so this crystal's is probably narrower than the real alloy's", "the comparison with measurements above has no II–VI crystal; in a separate one, electron barriers on ZnS, ZnTe and CdTe were nearly 0.4 eV too low"], "caution": "Some of these results are doubtful; see the notes after them.", "electron_barrier_eV": 0.18, "hole_barrier_eV": 0.92, "hse06_band_gap_eV": 1.1, "interface_energy_J_per_m2": null, "interface_energy_with_no_reservoir_J_per_m2": null, "values_are": "means over the cells", "cells_without_a_result": 0, "barrier_standard_error_eV": 0.14, "barrier_standard_error_is": "from the 0.14 eV by which such a contact's cells usually scatter", "chemical_potentials_against_the_elements_eV": {"Cd": -0.55, "Se": -0.95, "Te": -0.55, "Nb": -0.17, "Sn": -0.51}, "cells": [{"contact_face": "(100)", "contact_strains_percent": [-5.1, -5.1], "area_angstrom2": 101.3, "formula": "Cd40Nb52Se26Sn16Te22", "electron_barrier_eV": 0.18, "hole_barrier_eV": 0.92, "interface_energy_J_per_m2": null, "k_mesh": [4, 4, 1], "largest_force_eV_per_angstrom": 0.102, "relaxation_settled": true, "thickest_mixed_layer_angstrom": 0.0, "contact_atoms": 68, "contact_atoms_over_3.6_angstrom_from_the_semiconductors": 38, "structure_from_the_learned_potential": {"lattice_angstrom": [[-9.0, 4.501, 0.0], [-4.5, -9.002, 0.0], [-2.403, -0.373, 39.826]], "species": ["Nb", "Nb", "Nb", "Nb", "Nb", "Nb", "Nb", "Nb", "Sn", "Nb", "Sn", "Nb", "Sn", "Nb", "Nb", "Sn", "Nb", "Nb", "Nb", "Nb", "Se", "Se", "Se", "Se", "Te", "Cd", "Se", "Se", "Cd", "Cd", "Cd", "Cd", "Te", "Te", "Te", "Te", "Te", "Cd", "Cd", "Cd", "Cd", "Cd", "Se", "Se", "Se", "Se", "Se", "Cd", "Cd", "Cd", "Cd", "Cd", "Te", "Te", "Te", "Te", "Te", "Cd", "Cd", "Cd", "Cd", "Cd", "Se", "Se", "Se", "Se", "Se", "Cd", "Cd", "Cd", "Cd", "Cd", "Te", "Te", "Te", "Te", "Te", "Cd", "Cd", "Cd", "Cd", "Cd", "Se", "Se", "Se", "Se", "Se", "Cd", "Cd", "Cd", "Cd", "Cd", "Te", "Te", "Te", "Te", "Te", "Cd", "Cd", "Cd", "Cd", "Cd", "Te", "Se", "Se", "Se", "Se", "Se", "Nb", "Nb", "Nb", "Nb", "Sn", "Sn", "Nb", "Nb", "Nb", "Nb", "Sn", "Sn", "Nb", "Nb", "Nb", "Nb", "Nb", "Nb", "Nb", "Nb", "Sn", "Sn", "Sn", "Sn", "Nb", "Nb", "Nb", "Nb", "Nb", "Nb", "Nb", "Nb", "Nb", "Nb", "Nb", "Nb", "Nb", "Nb", "Nb", "Nb", "Nb", "Nb", "Nb", "Nb", "Sn", "Sn", "Sn", "Sn"], "cartesian_positions_angstrom": [[-7.667, 3.692, -18.643], [-3.2, 1.437, -18.637], [-9.934, -0.813, -18.582], [-5.482, -3.055, -18.582], [-7.71, 0.847, -17.496], [-5.443, -5.852, -17.519], [-12.151, -2.474, -17.49], [-5.462, -0.295, -17.462], [-0.9, 0.374, -17.479], [-9.966, -3.616, -17.37], [-5.447, 2.54, -17.413], [-7.639, -4.784, -17.369], [-3.207, -4.128, -17.336], [-9.881, 2.025, -17.241], [-3.212, -1.301, -17.214], [-7.707, -1.942, -17.114], [-10.096, -0.749, -15.826], [-7.688, 3.57, -15.83], [-3.322, 1.345, -15.817], [-5.456, -3.229, -15.719], [-6.231, -5.741, -15.06], [-11.371, -3.037, -15.045], [-8.437, 1.085, -15.016], [-4.829, -0.758, -14.986], [-1.431, -0.62, -14.682], [-8.414, -3.752, -14.583], [-9.899, -6.126, -14.378], [-2.996, -4.236, -14.103], [-6.504, -2.599, -12.852], [-2.278, -2.283, -12.478], [-11.501, -1.676, -12.3], [-6.501, 2.235, -12.038], [-8.992, -2.24, -11.157], [-4.876, -6.769, -11.115], [-8.529, -6.759, -10.905], [-4.564, -2.173, -10.861], [-8.974, 2.239, -10.867], [-4.562, -4.618, -9.335], [-9.015, -4.518, -9.325], [-4.471, -8.833, -9.288], [-9.024, -0.114, -9.254], [-4.505, 0.147, -9.165], [-11.238, -4.488, -7.822], [-11.295, -0.019, -7.84], [-6.774, -4.479, -7.798], [-6.784, -0.002, -7.789], [-2.21, -0.014, -7.77], [-6.75, 2.25, -6.324], [-11.251, -2.25, -6.324], [-6.75, -6.751, -6.324], [-6.75, -2.25, -6.324], [-2.25, -2.25, -6.324], [-4.5, 2.25, -4.631], [-9.0, -2.25, -4.631], [-4.5, -6.751, -4.631], [-4.5, -2.25, -4.631], [-9.0, 2.25, -4.631], [-9.0, -4.501, -2.94], [-9.0, -0.0, -2.94], [-4.5, -4.501, -2.94], [-4.5, -0.0, -2.94], [0.0, 0.0, -2.94], [-11.251, -4.501, -1.47], [-11.251, -0.0, -1.47], [-6.75, -4.501, -1.47], [-6.75, -0.0, -1.47], [-2.25, -0.0, -1.47], [-6.75, 2.25, 0.0], [-11.251, -2.25, 0.0], [-6.75, -6.751, 0.0], [-6.75, -2.25, 0.0], [-2.25, -2.25, 0.0], [-4.5, 2.25, 1.693], [-9.0, -2.25, 1.693], [-4.5, -6.751, 1.693], [-4.5, -2.25, 1.693], [-9.0, 2.25, 1.693], [-9.0, -4.501, 3.384], [-9.0, -0.0, 3.384], [-4.5, -4.501, 3.384], [-4.5, -0.0, 3.384], [0.0, 0.0, 3.384], [-11.251, -4.501, 4.854], [-11.251, -0.0, 4.854], [-6.75, -4.501, 4.854], [-6.75, -0.0, 4.854], [-2.25, -0.0, 4.854], [-6.75, 2.25, 6.324], [-11.251, -2.25, 6.324], [-6.75, -6.751, 6.324], [-6.75, -2.25, 6.324], [-2.25, -2.25, 6.324], [-4.491, 2.382, 8.14], [-9.037, -2.388, 7.983], [-4.494, -6.849, 8.178], [-4.49, -2.27, 7.936], [-8.981, 2.42, 7.992], [-4.048, -4.475, 9.543], [-4.785, -0.001, 9.478], [-9.119, 0.032, 9.432], [-8.552, -4.458, 10.099], [-0.38, -0.014, 10.148], [-6.965, -1.0, 10.995], [-2.057, -3.636, 11.105], [-3.341, -0.037, 11.935], [-5.592, -4.596, 11.951], [-7.734, 2.362, 11.99], [-10.216, -2.481, 12.003], [-1.148, -1.32, 12.664], [-7.795, -3.333, 12.682], [-3.23, -5.518, 12.786], [-5.681, 0.943, 12.797], [-4.465, -7.938, 13.907], [-8.957, -5.672, 13.954], [-9.554, -1.229, 14.332], [-8.374, 1.109, 14.334], [-5.04, -3.472, 14.339], [-3.893, -1.147, 14.334], [-6.726, -1.208, 14.325], [-2.201, -3.409, 14.341], [-2.789, 1.035, 14.308], [-6.126, -5.657, 14.327], [-7.293, 3.303, 14.387], [-10.646, -3.414, 14.403], [-3.348, -5.709, 15.528], [-5.582, 1.092, 15.523], [-1.064, -1.137, 15.522], [-7.859, -3.47, 15.557], [-3.336, -0.054, 17.01], [-5.587, -4.558, 17.043], [-7.836, 2.194, 17.046], [-10.092, -2.313, 17.061], [-7.868, -6.227, 16.884], [-5.612, -1.734, 17.006], [-12.379, -3.977, 16.918], [-10.106, 0.509, 16.988], [-5.552, -7.386, 16.885], [-3.317, -2.881, 17.004], [-10.05, -5.14, 16.923], [-7.821, -0.635, 16.986], [-1.096, -1.186, 18.352], [-3.338, -5.673, 18.369], [-5.591, 1.048, 18.359], [-7.834, -3.428, 18.371], [-2.774, 1.06, 19.674], [-5.033, -3.442, 19.816], [-7.281, 3.303, 19.764], [-9.555, -1.23, 19.766], [-3.893, -1.155, 19.763], [-6.128, -5.638, 19.772], [-8.393, 1.079, 19.732], [-10.632, -3.403, 19.838], [-4.454, -7.93, 19.671], [-2.218, -3.43, 19.725], [-8.966, -5.685, 19.661], [-6.718, -1.194, 19.742]]}, "structure_relaxed_in_r2scan": {"lattice_angstrom": [[-9.0, 4.501, 0.0], [-4.5, -9.002, 0.0], [-2.367, -0.351, 39.89]], "species": ["Nb", "Nb", "Nb", "Nb", "Nb", "Nb", "Nb", "Nb", "Sn", "Nb", "Sn", "Nb", "Sn", "Nb", "Nb", "Sn", "Nb", "Nb", "Nb", "Nb", "Se", "Se", "Se", "Se", "Te", "Cd", "Se", "Se", "Cd", "Cd", "Cd", "Cd", "Te", "Te", "Te", "Te", "Te", "Cd", "Cd", "Cd", "Cd", "Cd", "Se", "Se", "Se", "Se", "Se", "Cd", "Cd", "Cd", "Cd", "Cd", "Te", "Te", "Te", "Te", "Te", "Cd", "Cd", "Cd", "Cd", "Cd", "Se", "Se", "Se", "Se", "Se", "Cd", "Cd", "Cd", "Cd", "Cd", "Te", "Te", "Te", "Te", "Te", "Cd", "Cd", "Cd", "Cd", "Cd", "Se", "Se", "Se", "Se", "Se", "Cd", "Cd", "Cd", "Cd", "Cd", "Te", "Te", "Te", "Te", "Te", "Cd", "Cd", "Cd", "Cd", "Cd", "Te", "Se", "Se", "Se", "Se", "Se", "Nb", "Nb", "Nb", "Nb", "Sn", "Sn", "Nb", "Nb", "Nb", "Nb", "Sn", "Sn", "Nb", "Nb", "Nb", "Nb", "Nb", "Nb", "Nb", "Nb", "Sn", "Sn", "Sn", "Sn", "Nb", "Nb", "Nb", "Nb", "Nb", "Nb", "Nb", "Nb", "Nb", "Nb", "Nb", "Nb", "Nb", "Nb", "Nb", "Nb", "Nb", "Nb", "Nb", "Nb", "Sn", "Sn", "Sn", "Sn"], "cartesian_positions_angstrom": [[-7.699, 3.685, -18.657], [-3.235, 1.447, -18.661], [-9.98, -0.808, -18.64], [-5.492, -3.068, -18.612], [-7.752, 0.844, -17.525], [-5.465, -5.865, -17.549], [-12.194, -2.489, -17.527], [-5.484, -0.29, -17.496], [-0.947, 0.36, -17.506], [-10.03, -3.62, -17.413], [-5.49, 2.524, -17.388], [-7.674, -4.801, -17.406], [-3.226, -4.138, -17.277], [-9.909, 2.031, -17.281], [-3.246, -1.312, -17.226], [-7.75, -1.962, -17.257], [-10.124, -0.846, -15.805], [-7.723, 3.581, -15.781], [-3.333, 1.356, -15.813], [-5.537, -3.225, -15.712], [-6.321, -5.67, -15.116], [-11.454, -3.049, -15.089], [-8.483, 1.048, -15.062], [-4.862, -0.769, -15.033], [-1.444, -0.617, -14.727], [-8.447, -3.496, -14.619], [-9.877, -6.005, -14.448], [-2.968, -4.346, -14.023], [-6.468, -2.608, -12.847], [-2.228, -2.353, -12.514], [-11.42, -1.692, -12.184], [-6.484, 2.318, -12.109], [-8.916, -2.255, -11.081], [-4.826, -6.787, -11.057], [-8.542, -6.773, -10.913], [-4.515, -2.189, -10.871], [-8.94, 2.259, -10.888], [-4.536, -4.611, -9.312], [-8.992, -4.541, -9.292], [-4.461, -8.853, -9.241], [-8.992, -0.08, -9.241], [-4.494, 0.124, -9.172], [-11.22, -4.495, -7.8], [-11.266, -0.012, -7.826], [-6.75, -4.481, -7.78], [-6.761, 0.0, -7.773], [-2.21, -0.017, -7.758], [-6.75, 2.25, -6.324], [-11.251, -2.25, -6.324], [-6.75, -6.751, -6.324], [-6.75, -2.25, -6.324], [-2.25, -2.25, -6.324], [-4.5, 2.25, -4.631], [-9.0, -2.25, -4.631], [-4.5, -6.751, -4.631], [-4.5, -2.25, -4.631], [-9.0, 2.25, -4.631], [-9.0, -4.501, -2.94], [-9.0, 0.0, -2.94], [-4.5, -4.501, -2.94], [-4.5, 0.0, -2.94], [0.0, 0.0, -2.94], [-11.251, -4.501, -1.47], [-11.251, 0.0, -1.47], [-6.75, -4.501, -1.47], [-6.75, 0.0, -1.47], [-2.25, 0.0, -1.47], [-6.75, 2.25, 0.0], [-11.251, -2.25, 0.0], [-6.75, -6.751, 0.0], [-6.75, -2.25, 0.0], [-2.25, -2.25, 0.0], [-4.5, 2.25, 1.693], [-9.0, -2.25, 1.693], [-4.5, -6.751, 1.693], [-4.5, -2.25, 1.693], [-9.0, 2.25, 1.693], [-9.0, -4.501, 3.384], [-9.0, 0.0, 3.384], [-4.5, -4.501, 3.384], [-4.5, 0.0, 3.384], [0.0, 0.0, 3.384], [-11.251, -4.501, 4.854], [-11.251, 0.0, 4.854], [-6.75, -4.501, 4.854], [-6.75, 0.0, 4.854], [-2.25, 0.0, 4.854], [-6.75, 2.25, 6.324], [-11.251, -2.25, 6.324], [-6.75, -6.751, 6.324], [-6.75, -2.25, 6.324], [-2.25, -2.25, 6.324], [-4.494, 2.385, 8.124], [-9.036, -2.413, 7.991], [-4.495, -6.866, 8.153], [-4.489, -2.269, 7.905], [-8.983, 2.412, 8.002], [-4.035, -4.491, 9.496], [-4.781, 0.001, 9.462], [-9.114, 0.01, 9.45], [-8.563, -4.534, 10.139], [-0.382, 0.016, 10.162], [-6.925, -0.987, 10.988], [-2.1, -3.644, 11.062], [-3.339, -0.036, 11.98], [-5.58, -4.552, 11.99], [-7.772, 2.341, 12.034], [-10.17, -2.427, 12.033], [-1.127, -1.264, 12.664], [-7.812, -3.352, 12.674], [-3.227, -5.53, 12.768], [-5.678, 0.984, 12.784], [-4.465, -7.916, 14.001], [-8.965, -5.672, 14.047], [-9.55, -1.201, 14.37], [-8.381, 1.109, 14.363], [-5.028, -3.454, 14.373], [-3.899, -1.139, 14.356], [-6.726, -1.198, 14.3], [-2.201, -3.392, 14.303], [-2.791, 1.052, 14.348], [-6.132, -5.637, 14.352], [-7.289, 3.315, 14.414], [-10.644, -3.398, 14.411], [-3.348, -5.69, 15.566], [-5.588, 1.098, 15.558], [-1.063, -1.134, 15.554], [-7.856, -3.461, 15.572], [-3.338, -0.05, 17.023], [-5.589, -4.553, 17.071], [-7.84, 2.205, 17.074], [-10.09, -2.3, 17.078], [-7.891, -6.207, 16.913], [-5.636, -1.71, 17.027], [-12.392, -3.957, 16.936], [-10.138, 0.536, 17.012], [-5.534, -7.393, 16.9], [-3.299, -2.885, 17.032], [-10.04, -5.134, 16.937], [-7.792, -0.633, 17.019], [-1.099, -1.173, 18.394], [-3.328, -5.651, 18.406], [-5.589, 1.055, 18.392], [-7.83, -3.412, 18.402], [-2.792, 1.044, 19.703], [-5.04, -3.439, 19.849], [-7.295, 3.295, 19.83], [-9.556, -1.227, 19.802], [-3.885, -1.132, 19.78], [-6.116, -5.601, 19.843], [-8.381, 1.109, 19.775], [-10.626, -3.382, 19.874], [-4.46, -7.914, 19.697], [-2.216, -3.409, 19.765], [-8.964, -5.671, 19.693], [-6.713, -1.179, 19.788]]}}], "notes_on_the_results": {"why_null": "Values of interface_energy_J_per_m2 and interface_energy_with_no_reservoir_J_per_m2 that aren't known to be sound are left out.", "notes": ["in cell 1 the two interfaces together are rich in the semiconductor's anions, as the search could choose among a face's endings and add atoms; a real contact with fewer to draw on could have another barrier", "the search could add or remove atoms at the chemical potentials given, as if from a reservoir", "along (001) this ordered alloy is a stack of pure planes, and the search tried only three of each face's four endings, so which parent compound's layer meets the contact, and a surplus of up to a plane, may come from that limit or from only a slight preference"]}, "run_times": ["structure search with the learned potential PET-MAD (156 atoms): 597 s on 16 vCPUs (Intel Xeon).", "r²SCAN relaxation of a contact's cell in our DFT code (156 atoms): 1,160 s on 32 vCPUs (AMD EPYC).", "r²SCAN single point of a contact's cell in our DFT code (156 atoms): 179 s on 60 vCPUs (AMD EPYC).", "r²SCAN single point of the bulk semiconductor in our DFT code (4 atoms): 23 s on 16 vCPUs (Intel Xeon).", "r²SCAN single points of the bulk references in our DFT code, 5 runs (1 to 8 atoms): 4 to 6 s each on 8 vCPUs (AMD EPYC, Intel Xeon).", "r²SCAN single points of the bulk references in our DFT code, 2 runs (2 to 3 atoms): 4 to 6 s each on 16 vCPUs (AMD EPYC)."]}